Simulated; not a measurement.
{"property": "migration barrier of a dopant or an impurity", "host": "TiN", "host_structure": "rock-salt", "guest": "Sn", "defect": "Sn on a site of Ti, paired with a vacancy of Ti", "definition": "The highest point of the lowest path that was found on which the guest can travel without end in at least one direction, counted from the defect's lowest form (a form is a relaxed local minimum). As for diffusion in equilibrium, the path needn't pass through that form, though a guest that starts there has to get out of it first. Only paths on which the vacancy stays within 4.3 Å of the guest's site count, so the path has any way that the vacancy needs round the guest as well as their exchange. At most one host atom may be on a site of another element, and it has to stay near the guest. It leaves out the energy to form the vacancy.", "method": "Plane-wave PAW DFT in our DFT code, on the host's r²SCAN lattice, with the supercell fixed and all atoms free. Forms were relaxed from many starts and joined by climbing-image elastic bands, in r²SCAN at 420 eV, in 128 sites with 2×2×2 k-points. In all it took 9 relaxations and 12 bands in r²SCAN. r²SCAN's barrier is from single points on the deciding structures, at 520 eV with 4×4×4 k-points. It has no spin polarisation. There is no zero-point, thermal, spin–orbit or added dispersion term.", "known_errors": "r²SCAN missed 10 measured activation energies of solutes in Cu and Al by 0.23 eV on average (at worst 0.56 too low). No other host was checked. The search can miss a lower form or path. A second one, with other random starts and twice the effort, moved 3 of 97 barriers by over 0.1 eV. VASP, on the same structures, came within 0.02 eV of 18 r²SCAN barriers of closed-shell defects in hosts with a gap, on average, and 0.11 at worst.", "migration_barrier_eV": {"r2SCAN": 3.81}, "r2SCAN_barrier_is_for_travel": "in all three dimensions", "highest_hop_in_which_the_guest_moves": {"top_over_the_lowest_form_eV": {"r2SCAN": 2.48}, "top_over_its_own_lower_end_in_r2SCAN_as_relaxed_eV": 2.49}, "directions": {"about": "These are r²SCAN's as relaxed, and those by extent count from form A. Directions and planes are in the conventional cell, and stand for their equivalents, which together may span more dimensions than one path does. All but the lowest had a lighter search, and so are upper bounds.", "r2SCAN_barriers_by_extent_of_travel_eV": {"in all three dimensions": 3.84}}, "path": {"about": "Structures and energies here are r²SCAN's as relaxed, before the final single points, and energies count from form A. A letter stands for all of a form's copies by symmetry, and a hop may be taken either way. Up to five of the lowest forms are listed, with those on the path. Other atoms than those named may lie well off their sites.", "forms": {"A": {"r2SCAN_energy_eV": 0.0, "is": "Sn on a site of Ti, with a site of Ti empty 3.0 Å from its own. Nearest to the guest are 6 N at 2.09 to 2.21 Å."}, "B": {"r2SCAN_energy_eV": 0.1, "is": "Sn on a site of Ti, with a site of Ti empty 4.2 Å from its own. Nearest to the guest are 6 N at 2.09 to 2.15 Å."}, "C": {"r2SCAN_energy_eV": 4.21, "is": "Sn 0.8 Å from a site of Ti, with a site of Ti empty 3.0 Å from its own. Nearest to the guest are 4 N at 2.07 to 2.38 Å."}, "D": {"r2SCAN_energy_eV": 4.59, "is": "Sn 0.3 Å from a site of Ti, with a site of Ti empty 4.2 Å from its own. Nearest to the guest are 5 N at 2.19 to 2.38 Å."}, "E": {"r2SCAN_energy_eV": 5.6, "is": "Sn 0.6 Å from a site of Ti, with a site of N empty 2.1 Å from its own, and a host atom on another element's site. Nearest to the guest are 4 N at 2.01 to 2.23 Å."}}, "hops": [{"hop": 1, "between": ["A", "A"], "largest_moves": "Ti by 3.0 Å", "r2SCAN_energies_along_it_eV": [0.0, 0.55, 2.04, 3.43, 3.84, 3.43, 2.04, 0.55, 0.0], "is_the_highest": true}, {"hop": 2, "between": ["A", "A"], "largest_moves": "Sn by 2.7 Å", "r2SCAN_energies_along_it_eV": [0.0, 0.56, 1.94, 2.49, 2.12, 1.25, 0.37, 0.0]}], "a_sequence_of_hops_that_repeats": [1, 2], "at_the_highest_saddle": "Nearest to the guest are 6 N at 2.12 to 2.17 Å."}, "r2SCAN_as_relaxed_by_sites_in_the_supercell_eV": {"128": 3.84}, "structures": {"about": "The cells are the host's r²SCAN ones. The atoms are those within 4.5 Å of the guest, in Å from it, as r²SCAN relaxed them. The saddle needn't lie beside the lowest form.", "space_group": "Fm-3m (225)", "conventional_cell_ang": [[4.233, 0.0, 0.0], [0.0, 4.233, 0.0], [0.0, 0.0, 4.233]], "supercell_ang": [[0.0, 8.465, 8.465], [8.465, 0.0, 8.465], [8.465, 8.465, 0.0]], "lowest_form": ["Sn 0.00 0.00 0.00", "N -0.20 2.08 0.00", "N 2.08 -0.20 0.00", "N -0.10 -0.10 2.14", "N -0.10 -0.10 -2.14", "N -0.09 -2.20 0.00", "N -2.20 -0.09 0.00", "Ti 2.08 -0.05 -2.14", "Ti -0.05 2.08 -2.14", "Ti -0.06 2.08 2.14", "Ti 2.08 -0.06 2.14", "Ti -2.28 2.07 0.00", "Ti 2.07 -2.28 0.00", "Ti -0.09 -2.26 2.15", "Ti -2.25 -0.09 2.15", "Ti -0.09 -2.26 -2.15", "Ti -2.26 -0.09 -2.15", "Ti -2.24 -2.25 0.00", "N 2.02 2.02 -2.18", "N 2.02 2.02 2.19", "N -2.21 2.03 2.12", "N -2.21 2.03 -2.12", "N 2.03 -2.22 2.12", "N 2.03 -2.21 -2.12", "N -2.21 -2.21 2.12", "N -2.22 -2.22 -2.12", "Ti -0.03 4.13 0.00", "Ti 4.13 -0.03 0.00", "Ti -0.09 -0.10 4.26", "Ti -0.09 -0.09 -4.27", "Ti -0.09 -4.35 0.00", "Ti -4.35 -0.09 0.00"], "highest_saddle": ["Sn 0.00 0.00 0.00", "N -0.24 2.09 -0.24", "N -0.01 -0.10 2.12", "N 2.12 -0.10 -0.01", "N -2.17 -0.06 -0.04", "N -0.04 -0.06 -2.17", "N -0.03 -2.17 -0.03", "Ti 1.05 2.58 1.05", "Ti -2.16 0.00 2.13", "Ti 2.13 0.00 -2.16", "Ti 2.15 -0.08 2.15", "Ti -0.01 2.11 -2.24", "Ti -2.24 2.11 -0.01", "Ti -0.02 -2.22 2.13", "Ti 2.13 -2.22 -0.02", "Ti -2.19 -0.05 -2.19", "Ti -2.19 -2.21 -0.03", "Ti -0.03 -2.21 -2.19", "N -2.21 2.06 2.08", "N 2.08 2.06 -2.21", "N 2.10 -2.18 2.10", "N -2.13 -2.16 2.09", "N 2.09 -2.16 -2.13", "N -2.18 2.07 -2.18", "N -2.15 -2.18 -2.15", "N 2.30 2.02 2.30", "Ti -0.02 0.02 4.19", "Ti 4.19 0.02 -0.02", "Ti -4.30 -0.06 -0.02", "Ti -0.02 -0.06 -4.30", "Ti -0.04 -4.31 -0.04", "Ti -0.16 4.33 -0.16"]}, "warnings_in_any_run_including_those_set_aside": {"cutoff_below_recommended": "The cutoff of 420 eV is below the recommended 500 eV.", "neb_end_point": "The last end point has a residual force of 0.0681 eV/Å, so the barrier from this end point is underestimated."}, "run_times": ["a stretch of the search, which is many r²SCAN relaxations and elastic bands, in our DFT code, 3 runs (127 atoms): 921 to 6,219 s each on 16 vCPUs (AMD EPYC).", "r²SCAN single point, at the higher cutoff and on the finer mesh, in our DFT code, 5 runs (127 atoms): 289 to 455 s each on 16 vCPUs (AMD EPYC)."]}